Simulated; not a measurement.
{"material": "amorphous SiO₂/largely crystalline HfO₂ with an oxide layer of 75% Ba and 25% Ag", "family": "dipole layers between amorphous silica and largely crystalline hafnia", "design": {"dopant": "Ba", "codopant": "Ag", "share": 25}, "added_cations_1e14_per_cm2": {"Ag": 1.81, "Ba": 5.44}, "method": "Learned potentials made this structure. NEP89 quenched the two films, and PET-MAD relaxed them, and then, with every mass set to 25 u, melted the middle of the stack at 5000 K, held it at 3200 K for 4.5 ps, cooled it to 1400 K in 9 ps and then to 100 K, and relaxed it. r²SCAN at 500 eV (PAW, Γ point, dipole correction) then relaxed it for up to 12 steps, towards 0.12 eV/Å. Atoms tagged 0 stayed where the potentials put them, and those tagged 2 moved as one body. The undoped stacks' and crystalline oxides' values were calculated beforehand in the DFT code, with the same PAW files. A threshold shift is the vacuum step of a blank, which is the same stack with a layer of HfO₂, less this stack's.", "check_against_measurements": "This method missed its check: for six elements, differences between mean shifts were 0.32 V off, where 0.25 was allowed and predicting no change gives 0.44. That supports a large change's direction, and not its size. The other quantities are unchecked. No measured shift was compared for Ag. No measured shift was compared for Ba.", "limits": "There is no silicon channel, gate metal or fixed charge, and the layer was put at the interface by hand. The potentials have no explicit long-range electrostatics. PET-MAD's energies favour large dipoles more than r²SCAN's do, so it probably exaggerates differences between layers. The slab's free faces can set its gap. The melt's height is fixed by an assumed volume for each oxide, which the added thickness mostly repeats.", "note": "This is one small glass. Its step scatters from glass to glass by 0.6 to 1.2 V, depending on the layer, so only the mean of many is a prediction. A state's shares are as the DFT code divides it among the atoms, and another division would give other shares.", "zero_of_the_shifts": "The blank only adds HfO₂ to HfO₂, which should shift nothing, yet its vacuum step lies 0.26 ± 0.05 V from that of the stack with no layer, for an unknown cause. So the zero of these shifts is unsure by about that much, and those from the blank were mostly more negative than the measured ones.", "threshold_shift_of_all_cells_V": {"mean": -1.365, "standard_error": 0.095, "cells": 126, "mean_from_the_stack_with_no_layer": -1.102}, "r2SCAN": {"vacuum_step_hafnia_less_silica_eV": -0.337, "slab_gap_eV": 3.177, "highest_filled_state_shares": {"O": 0.85, "Si": 0.01, "Hf": 0.01, "Ag": 0.09, "Ba": 0.04}, "lowest_empty_state_shares": {"O": 0.55, "Si": 0.12, "Hf": 0.0, "Ag": 0.28, "Ba": 0.04}, "threshold_shift_V": -1.281, "largest_force_left_eV_per_angstrom": 0.055, "dopants": {"Ag": {"effective_coordination_number": 2.51, "oxygen_bond_angstrom": 2.228, "share_of_its_oxygens_on_Si": 1.0, "share_of_its_oxygens_on_Hf": 0.0}, "Ba": {"effective_coordination_number": 5.31, "oxygen_bond_angstrom": 2.693, "share_of_its_oxygens_on_Si": 0.44, "share_of_its_oxygens_on_Hf": 0.6}}, "Si_O_Si_bridges": 44, "oxygens_on_one_Si": 8, "O_O_bonds": 0}, "structure_from_the_learned_potentials": {"cell_angstrom": [10.5, 10.5, 29.0], "elements": "O O O O Si O Si O O O O O Si O O Si Si Si O Si Si O O O Si O Si O O Si O O O Si O O O O O Si Si O O Si O O O O O Si Si O O O O O O Si Si O Si O O O Si Si O O Si O O Si O O Hf Hf O O O O O O O O O Hf Hf O Hf O Hf Hf Hf Hf O O Hf O Hf O O O O O O O O Hf Hf O Hf Hf Hf O O O Hf O O O O O O Hf O Hf O O O O O O Hf Hf O O O Hf O O O O Hf Hf O Ag O O Ba Ba Ba Ag O Ba O Ba Ba O O", "tags": "101100001101111010111001000011101101111100010001011101000000111001010010112112121122211212111222212212111212222211222221211211111212212111122212111111111111111", "positions_angstrom": [[4.973, 5.59, 10.143], [8.443, 6.073, 7.603], [6.578, 6.186, 12.348], [4.846, 9.996, 11.172], [9.724, 2.888, 8.085], [2.887, 0.908, 7.789], [4.263, 3.494, 6.757], [10.034, 6.24, 5.594], [0.682, 9.11, 9.961], [1.928, 9.928, 11.97], [4.219, 4.968, 6.09], [10.076, 6.476, 9.943], [3.613, 1.742, 8.988], [6.148, 7.823, 10.469], [9.187, 7.0, 14.339], [7.697, 0.242, 5.614], [2.084, 1.101, 11.781], [8.454, 5.959, 5.97], [6.492, 1.472, 11.452], [0.912, 5.854, 10.695], [5.604, 7.016, 13.518], [3.634, 6.554, 7.952], [2.22, 6.694, 5.788], [0.535, 1.671, 11.654], [1.938, 1.7, 6.703], [7.77, 4.581, 5.38], [6.352, 8.117, 5.874], [4.83, 7.526, 5.73], [8.94, 3.197, 12.167], [5.888, 0.481, 10.382], [7.65, 5.507, 9.968], [3.028, 2.708, 6.001], [8.905, 8.726, 8.673], [9.044, 5.64, 9.024], [8.655, 2.882, 6.897], [9.519, 2.274, 9.64], [4.492, 7.76, 12.568], [5.14, 5.808, 14.428], [2.793, 1.611, 10.374], [10.132, 2.92, 11.118], [7.491, 9.409, 8.258], [9.236, 10.458, 5.171], [0.541, 7.594, 7.688], [0.87, 8.731, 11.544], [6.641, 9.567, 5.142], [3.904, 3.24, 8.349], [10.012, 4.357, 8.719], [6.988, 10.068, 9.63], [6.643, 8.289, 7.457], [3.63, 6.358, 9.53], [6.375, 6.245, 10.734], [3.569, 7.867, 10.14], [7.672, 0.173, 7.249], [1.279, 7.126, 11.664], [0.144, 10.117, 7.456], [0.609, 8.67, 5.287], [5.844, 3.1, 6.586], [0.024, 8.908, 8.536], [0.727, 7.261, 6.088], [7.322, 1.73, 5.062], [10.042, 8.381, 14.12], [0.508, 4.349, 11.202], [2.273, 5.566, 9.87], [1.306, 0.767, 5.531], [0.179, 10.134, 5.825], [4.736, 8.412, 11.111], [0.671, 2.4, 7.504], [10.031, 8.869, 12.452], [3.73, 6.478, 6.354], [7.495, 7.1, 5.328], [5.099, 1.177, 9.164], [7.357, 3.101, 5.969], [6.826, 0.722, 15.349], [7.566, 8.644, 17.084], [7.529, 7.044, 23.51], [1.257, 3.579, 19.827], [2.325, 7.207, 17.974], [8.677, 1.794, 23.937], [2.32, 5.411, 19.793], [9.003, 3.545, 22.124], [5.501, 1.788, 20.119], [10.27, 8.81, 20.272], [3.426, 5.29, 23.935], [1.029, 3.541, 21.932], [0.99, 8.793, 23.89], [6.505, 10.399, 19.791], [3.673, 8.686, 18.375], [8.678, 8.792, 23.938], [6.379, 3.67, 19.734], [6.278, 3.546, 21.925], [4.17, 1.71, 18.071], [1.122, 10.402, 19.718], [1.097, 7.055, 19.695], [7.529, 3.544, 23.511], [3.432, 8.797, 23.934], [6.236, 8.795, 23.879], [4.868, 8.796, 22.404], [5.111, 5.258, 20.317], [10.12, 8.794, 22.415], [3.432, 1.794, 23.934], [0.108, 10.112, 18.011], [3.748, 3.544, 22.117], [1.083, 8.078, 14.51], [8.905, 4.673, 16.605], [3.713, 1.679, 16.246], [3.753, 7.044, 22.124], [8.203, 0.278, 18.948], [4.868, 1.796, 22.404], [7.532, 0.043, 23.511], [0.988, 1.795, 23.892], [10.12, 1.795, 22.416], [2.282, 3.542, 23.514], [9.197, 4.914, 18.514], [0.368, 1.748, 20.234], [9.001, 7.047, 22.119], [6.232, 5.295, 23.882], [2.282, 7.044, 23.515], [6.279, 7.042, 21.923], [1.031, 7.047, 21.931], [5.544, 0.051, 18.033], [3.752, 0.047, 22.118], [5.005, 8.836, 20.158], [9.542, 9.732, 14.844], [2.287, 0.044, 23.516], [0.315, 3.731, 18.135], [6.172, 7.045, 19.838], [4.151, 9.086, 16.435], [2.857, 0.225, 18.64], [8.175, 3.229, 19.135], [0.984, 5.298, 23.883], [3.069, 4.804, 16.546], [8.674, 5.297, 23.934], [4.866, 5.294, 22.406], [3.7, 5.145, 18.291], [6.236, 1.797, 23.878], [5.315, 3.665, 18.035], [10.335, 5.257, 20.31], [6.13, 9.592, 16.062], [7.544, 8.521, 19.872], [9.005, 0.044, 22.125], [1.03, 0.043, 21.935], [6.28, 0.043, 21.925], [9.035, 8.906, 18.484], [10.116, 5.297, 22.41], [2.285, 8.69, 19.989], [9.034, 5.211, 13.143], [9.994, 6.983, 18.291], [2.78, 1.625, 13.102], [0.87, 6.019, 15.972], [2.255, 10.256, 15.044], [9.005, 1.773, 17.099], [7.037, 3.359, 10.594], [4.932, 6.94, 18.239], [8.268, 0.639, 13.156], [7.359, 5.669, 19.061], [7.045, 6.208, 16.161], [4.123, 3.412, 14.548], [3.001, 3.088, 19.015], [6.272, 8.214, 14.423]]}, "structure_after_r2SCAN": {"cell_angstrom": [10.5, 10.5, 29.0], "elements": "O O O O Si O Si O O O O O Si O O Si Si Si O Si Si O O O Si O Si O O Si O O O Si O O O O O Si Si O O Si O O O O O Si Si O O O O O O Si Si O Si O O O Si Si O O Si O O Si O O Hf Hf O O O O O O O O O Hf Hf O Hf O Hf Hf Hf Hf O O Hf O Hf O O O O O O O O Hf Hf O Hf Hf Hf O O O Hf O O O O O O Hf O Hf O O O O O O Hf Hf O O O Hf O O O O Hf Hf O Ag O O Ba Ba Ba Ag O Ba O Ba Ba O O", "tags": "101100001101111010111001000011101101111100010001011101000000111001010010112112121122211212111222212212111212222211222221211211111212212111122212111111111111111", "positions_angstrom": [[4.943, 5.453, 10.039], [8.443, 6.073, 7.603], [6.571, 5.823, 12.208], [4.86, 9.827, 11.182], [9.724, 2.888, 8.085], [2.887, 0.908, 7.789], [4.263, 3.494, 6.757], [10.034, 6.24, 5.594], [0.722, 9.048, 9.939], [2.01, 9.79, 11.918], [4.219, 4.968, 6.09], [10.05, 6.411, 9.974], [3.617, 1.732, 8.998], [6.183, 7.66, 10.459], [9.417, 6.754, 14.264], [7.697, 0.242, 5.614], [2.125, 0.964, 11.784], [8.454, 5.959, 5.97], [6.419, 1.352, 11.549], [0.913, 5.73, 10.632], [5.67, 6.632, 13.418], [3.634, 6.554, 7.952], [2.22, 6.694, 5.788], [0.568, 1.515, 11.612], [1.938, 1.7, 6.703], [7.77, 4.581, 5.38], [6.352, 8.117, 5.874], [4.83, 7.526, 5.73], [8.986, 2.991, 12.154], [5.846, 0.389, 10.428], [7.628, 5.347, 9.87], [3.028, 2.708, 6.001], [8.907, 8.736, 8.683], [9.026, 5.608, 9.018], [8.655, 2.882, 6.897], [9.538, 2.219, 9.606], [4.566, 7.513, 12.558], [5.195, 5.432, 14.319], [2.81, 1.563, 10.384], [10.175, 2.78, 11.097], [7.491, 9.409, 8.258], [9.236, 10.458, 5.171], [0.541, 7.594, 7.688], [0.98, 8.582, 11.49], [6.641, 9.567, 5.142], [3.904, 3.24, 8.349], [10.012, 4.357, 8.719], [6.976, 10.024, 9.65], [6.643, 8.289, 7.457], [3.603, 6.254, 9.505], [6.354, 6.059, 10.633], [3.581, 7.735, 10.172], [7.672, 0.173, 7.249], [1.388, 6.981, 11.563], [0.144, 10.117, 7.456], [0.609, 8.67, 5.287], [5.844, 3.1, 6.586], [0.024, 8.908, 8.536], [0.727, 7.261, 6.088], [7.322, 1.73, 5.062], [10.307, 8.1, 14.049], [0.53, 4.223, 11.167], [2.24, 5.433, 9.752], [1.306, 0.767, 5.531], [0.179, 10.134, 5.825], [4.779, 8.235, 11.134], [0.671, 2.4, 7.504], [10.141, 8.631, 12.394], [3.73, 6.478, 6.354], [7.495, 7.1, 5.328], [5.085, 1.126, 9.209], [7.357, 3.101, 5.969], [7.191, 0.184, 15.061], [7.991, 8.036, 16.721], [8.056, 6.247, 23.13], [1.678, 2.806, 19.432], [2.812, 6.404, 17.629], [9.204, 0.997, 23.558], [2.777, 4.628, 19.453], [9.53, 2.748, 21.745], [6.009, 1.023, 19.748], [10.76, 8.034, 19.882], [3.954, 4.493, 23.556], [1.556, 2.744, 21.553], [1.517, 7.996, 23.511], [7.038, 9.606, 19.45], [4.151, 7.904, 18.048], [9.205, 7.995, 23.559], [6.889, 2.914, 19.35], [6.804, 2.749, 21.546], [4.676, 0.979, 17.811], [1.61, 9.628, 19.352], [1.565, 6.272, 19.323], [8.056, 2.747, 23.132], [3.96, 8.001, 23.555], [6.763, 7.998, 23.5], [5.396, 7.999, 22.025], [5.608, 4.485, 19.941], [10.647, 7.998, 22.036], [3.959, 0.998, 23.554], [0.638, 9.327, 17.612], [4.275, 2.747, 21.738], [1.354, 7.72, 14.296], [9.372, 4.091, 16.124], [4.328, 0.926, 15.959], [4.28, 6.248, 21.745], [8.731, -0.483, 18.621], [5.395, 0.999, 22.025], [8.059, -0.754, 23.132], [1.515, 0.999, 23.513], [10.647, 0.998, 22.037], [2.809, 2.746, 23.135], [9.676, 4.17, 18.036], [0.835, 0.961, 19.86], [9.528, 6.25, 21.74], [6.759, 4.498, 23.502], [2.809, 6.247, 23.136], [6.806, 6.246, 21.544], [1.558, 6.25, 21.552], [6.016, -0.695, 17.741], [4.279, -0.75, 21.738], [5.514, 8.048, 19.795], [9.935, 9.496, 14.777], [2.814, -0.753, 23.137], [0.757, 2.934, 17.712], [6.663, 6.259, 19.466], [4.532, 8.41, 16.138], [3.332, -0.518, 18.296], [8.641, 2.483, 18.655], [1.511, 4.502, 23.504], [3.456, 3.998, 16.24], [9.201, 4.5, 23.555], [5.393, 4.497, 22.027], [4.144, 4.383, 17.953], [6.763, 1.0, 23.499], [5.77, 2.912, 17.688], [10.79, 4.474, 19.898], [6.498, 9.048, 15.802], [8.048, 7.727, 19.474], [9.532, -0.753, 21.746], [1.558, -0.754, 21.556], [6.807, -0.754, 21.546], [9.522, 8.153, 18.092], [10.643, 4.5, 22.031], [2.77, 7.909, 19.623], [9.217, 4.966, 13.138], [10.48, 6.238, 17.885], [2.817, 1.457, 13.11], [1.421, 5.458, 15.542], [2.489, 9.822, 15.13], [9.509, 0.969, 16.677], [7.077, 3.228, 10.741], [5.412, 6.175, 17.869], [8.47, 0.221, 12.911], [7.84, 4.907, 18.638], [7.406, 5.631, 15.848], [4.709, 2.758, 14.338], [3.439, 2.333, 18.661], [6.568, 7.743, 14.184]]}, "run_times": ["melt and quench of 2 cells with the learned potential PET-MAD, 64 runs (159 atoms): 2,078 to 5,082 s each on 4 vCPUs (AMD EPYC, Intel Xeon).", "r²SCAN relaxation, 126 runs (159 atoms): 127 to 819 s each on 16 vCPUs (AMD EPYC, Intel Xeon).", "HSE06 single point, 4 runs (159 atoms): 568 to 1,014 s each on 16 vCPUs (AMD EPYC, Intel Xeon)."]}